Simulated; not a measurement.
{"subject": "A step of wet etching: the Si–O bond of Si(C₂H₅)(OH)₂–OSiH₃, attacked in water by H₃O⁺ (hydrolysis), with 3 further water molecules", "context": "The cluster is a free molecule that stands for one site of a low-k film or a silane's monolayer, with no lattice to hold it. The etchant is met in acid baths. Clusters and etchants are crossed systematically, so this needn't be a workable etch, and one step's rate isn't a film's etch rate.", "cluster_smiles": "CC[Si:1](O)(O)[O:2][SiH3]", "etchant_smiles": "[OH3+:3]", "numbered_atoms": "1 is the centre, 2 leaves it, and 3 or an atom like it attacks. Protons on N, O, S and halogens are free to move, so the names are of the starting forms.", "total_charge": 1, "method": {"search": "A learned potential (OrbMol-v2), with a correction for the solvent that we fitted to DFT, searched at random for the complexes, intermediates and saddles, with protons passing directly or by way of the other molecules. It kept only paths on which the named etchant breaks the named bond, though a water may bind the centre too, and which leave the cluster's other bonds whole. So an attack by another of the molecules, on another bond or on a capping group may be faster. Most of that search ran on a quicker network that we taught to copy the potential, which then refined the lowest. All structures are closed shells, so no path by way of radicals, or of the solid's own electrons and holes, was searched.", "structures_and_vibrations": "B3LYP-D4 in PySCF, in a C-PCM continuum of water with SMD's radii (but at least 2 Å for metals), then converged the lowest candidates, followed each saddle downhill to both its ends by relaxations in short steps, and gave the vibrations, by differences of its forces. Its basis is def2-SVP on H to F, and def2-TZVP on heavier atoms without the main groups' f functions, with diffuse functions on N, chalcogens and halogens. Every structure, vibration and energy here is from DFT or beyond. ", "energies": "Final energies are single points by PySCF, in the def2-TZVPD basis with density fitting, in SMD's continuum of water at 25 °C, with SMD18's radii for Br and I and at least 2 Å for each metal. Elements past Kr have def2's scalar-relativistic core potentials, and there is no other relativity, no spin–orbit coupling and no counterpoise correction. The second continuum is C-PCM, with 1.2 times the van der Waals radii (1.32 Å for H, and at least 2.4 Å for metals) and no surface tensions. The values in a vacuum are on the same structures. There most ions with two or more negative charges don't bind their last electrons, which only the basis holds in. CCSD(T) is a composite estimate of its basis limit in a vacuum, with ωB97M-V's solvation energy added: Hartree–Fock in quadruple zeta, MP2's correlation extrapolated from triple and quadruple zeta (both by PySCF), and Psi4's DLPNO-CCSD(T) less its local MP2 in triple zeta, with its normal cut-offs, but for a tight one on pairs and looser ones on triples. The bases are jun-cc-pV(n+d)Z for H, B to F and Al to Cl, cc-pwCVnZ for the d block, and aug-cc-pwCVnZ less its highest diffuse shell for the heavier p block, with core potentials from Cu on. The d block's outer cores and the heavier p block's d shells are correlated, and other cores are frozen. On 14 small reactions of ours, the local approximation was 0.014 eV (0.6% of their mean size) from canonical CCSD(T) on average, and at most 0.04 eV (3%), and bound every complex a little too weakly.", "charges_and_bond_orders": "Charges, Wiberg's bond orders (both in intrinsic atomic orbitals) and frontier levels are ωB97M-V's in SMD. Atoms are numbered by their lines in that point's own structure, and angles are in degrees.", "free_energies": "A free energy adds to each method's energy the zero-point and thermal terms of a rigid rotor and harmonic oscillator, with Grimme's free-rotor entropy for soft modes, at 1 mol/L. Each state is the lowest arrangement that was found for it, with no symmetry number or entropy of conformers, so values are for one bond. Changes of conformer and of hydrogen bonds, the moves of protons away from an intermediate's centre or within the reactants' and products' complexes, and a metal's uptake of water are all taken to be fast.", "barriers_and_rates": "The barrier is the largest rise in free energy along the path, from the separate reactants, their complex, or any intermediate that is reached before that rise's top. B3LYP-D4, with estimated thermal terms, judges which minima off the path are so reached. But where such a minimum seemed deep enough to raise the barrier, and its way in lay within about 30 kJ/mol of that top, ωB97M-V at 25 °C settles it for all methods. Every method's barrier is along the path that is lowest by ωB97M-V, which needn't be its own lowest. Rates are Eyring's, with no tunnelling or recrossing. The continuum is that of pure water at 25 °C at every temperature, which is a rough stand-in for a hot or concentrated bath, and its own entropy is counted in the energy. Bringing molecules together costs a gas's entropy here, so a barrier from the separate reactants probably grows too fast with temperature, by roughly 15 kJ/mol in 100 K, and these rates give no reliable activation energy."}, "known_errors": "These calculations missed their check against measurements, in every method. On 31 measured rates of molecules in water, ωB97M-V's barriers are 13 kJ/mol (17%) off on average, which is over a hundredfold in rate. It orders 49 of 53 clearly different pairs of molecules' rates rightly, but its differences are about as far off as the measured ones are large. Against 19 etch rates of Si, Ge and their compounds, each taken as one site's barrier, it's 27 kJ/mol (30%) off, and orders only 16 of 21 clear pairs rightly, so it doesn't predict selectivities. Its 22 activation energies are 30 kJ/mol (51%) too low on average. No molecule tested an oxidation, fluoride's attack on Si, or any bond of Si or Ge but Si–O, and nothing tested HfO₂, ZrO₂, a low-k film or any III–V compound but AlN. For Si–O bonds, ωB97M-V's barriers are 13 kJ/mol (19%) too high on average for four methylsiloxanes with H₃O⁺ and OH⁻, but 30 (30%) too low against six etch rates of silica. H₃O⁺ has to stay beside the bond, and one of its own few waters attacks, so its barrier is probably higher than in a bath. Water's own path also runs in such a bath, so a barrier above water's doesn't mean that this etchant slows the step. In our own tests, three new searches in place of the one, with an earlier and less thorough way of following them up, moved 102 barriers by 4 kJ/mol (6%) on average, 13 of them by over 10, and by at most 26. Converging and vibrating the structures again in a triple-zeta basis on every atom moved 21 smaller cases' barriers by 1.2 kJ/mol (1.4%) on average, and by at most 4. The forces leave out the grid's response. Adding it, on a finer grid, moved 34 structures' free energies by 0.3 kJ/mol on average (0.4% of a typical barrier), and by at most 3.", "separate_reactants": {"about": "The zero of every level is the cluster alone at 1 mol/L, and the etchant together with its waters at 1 mol/L, each in the continuum.", "cluster": {"centre": "Si3", "centre's_charge": 1.85, "centre's_neighbours": [{"atoms": "Si3–O6", "group": "O(Si), which leaves", "length_ang": 1.635, "bond_order": 0.72, "charge": -1.02, "hydrogen_bonds_accepted": 0}, {"atoms": "Si3–C2", "group": "CH₂(C)", "length_ang": 1.848, "bond_order": 0.78, "charge": -0.75, "angle_from_the_leaving_atom": 112}, {"atoms": "Si3–O4", "group": "OH", "length_ang": 1.654, "bond_order": 0.74, "charge": -0.92, "hydrogen_bonds_accepted": 0, "angle_from_the_leaving_atom": 104}, {"atoms": "Si3–O5", "group": "OH", "length_ang": 1.647, "bond_order": 0.76, "charge": -0.91, "hydrogen_bonds_accepted": 0, "angle_from_the_leaving_atom": 110}], "highest_filled_eV": -10.546, "lowest_empty_eV": 0.772}, "etchant_with_its_waters": {"molecules": "H₃O⁺ + 3 H₂O", "highest_filled_eV": -12.24, "imaginary_modes_counted_as_real_per_cm": ["30i"]}}, "mechanism": "associative: the centre takes a new group, and the bond breaks afterwards", "lowest_path_found": [{"point": "the reactants' complex", "molecules": "Si₂C₂H₁₀O₃ + H₃O⁺ + 3 H₂O", "energy_without_thermal_terms_by_ωB97M-V_kJ_per_mol": -39.7, "centre": "Si3", "centre's_charge": 1.84, "centre's_neighbours": [{"atoms": "Si3–O6", "group": "O(Si), which leaves", "length_ang": 1.629, "bond_order": 0.75, "charge": -1.01, "hydrogen_bonds_accepted": 0}, {"atoms": "Si3–C2", "group": "CH₂(C)", "length_ang": 1.846, "bond_order": 0.8, "charge": -0.74, "angle_from_the_leaving_atom": 110}, {"atoms": "Si3–O4", "group": "OH", "length_ang": 1.671, "bond_order": 0.69, "charge": -0.86, "hydrogen_bonds_accepted": 1, "angle_from_the_leaving_atom": 109}, {"atoms": "Si3–O5", "group": "OH", "length_ang": 1.643, "bond_order": 0.75, "charge": -0.9, "hydrogen_bonds_accepted": 1, "angle_from_the_leaving_atom": 106}], "imaginary_modes_counted_as_real_per_cm": ["11i"]}, {"point": "saddle 1", "what": "Between the two ends of its descents, Si3–O8 forms, H22 moves from O10 to O6 and H27 moves from O11 to O10.", "unstable_mode_per_cm": "368i", "that_mode_mostly_changes": ["O10–H22", "O6–H22"], "free_energy_at_25_C_kJ_per_mol": {"ωB97M-V": 90.9, "PBE0-D3(BJ)": 91.3, "r²SCAN-D4": 88.4, "LC-ωPBE-D3(BJ)": 92.5, "ωB97M-V in C-PCM": 91.5}, "energy_without_thermal_terms_by_ωB97M-V_kJ_per_mol": 21.2, "centre": "Si3", "centre's_charge": 1.78, "centre's_neighbours": [{"atoms": "Si3–O6", "group": "OH(Si), which leaves", "length_ang": 1.813, "bond_order": 0.47, "charge": -0.88, "hydrogen_bonds_accepted": 0}, {"atoms": "Si3–C2", "group": "CH₂(C)", "length_ang": 1.861, "bond_order": 0.79, "charge": -0.73, "angle_from_the_leaving_atom": 96}, {"atoms": "Si3–O4", "group": "OH", "length_ang": 1.666, "bond_order": 0.72, "charge": -0.87, "hydrogen_bonds_accepted": 1, "angle_from_the_leaving_atom": 92}, {"atoms": "Si3–O5", "group": "OH", "length_ang": 1.655, "bond_order": 0.74, "charge": -0.88, "hydrogen_bonds_accepted": 0, "angle_from_the_leaving_atom": 88}, {"atoms": "Si3–O8", "group": "OH₂", "length_ang": 2.069, "bond_order": 0.32, "charge": -0.71, "hydrogen_bonds_accepted": 0, "angle_from_the_leaving_atom": 175}], "other_changing_bonds": [{"atoms": "O6–H22", "length_ang": 1.148, "bond_order": 0.47}, {"atoms": "O10–H22", "length_ang": 1.283, "bond_order": 0.35}]}, {"point": "intermediate 1", "what": "an adduct", "molecules": "Si₂C₂H₁₃O₄⁺ + 3 H₂O", "free_energy_at_25_C_kJ_per_mol": {"ωB97M-V": 88.9, "PBE0-D3(BJ)": 90.1, "r²SCAN-D4": 87.9, "LC-ωPBE-D3(BJ)": 90.7, "ωB97M-V in C-PCM": 89.4}, "energy_without_thermal_terms_by_ωB97M-V_kJ_per_mol": 18.6, "centre": "Si3", "centre's_charge": 1.78, "centre's_neighbours": [{"atoms": "Si3–O6", "group": "OH(Si), which leaves", "length_ang": 1.834, "bond_order": 0.45, "charge": -0.86, "hydrogen_bonds_accepted": 0}, {"atoms": "Si3–C2", "group": "CH₂(C)", "length_ang": 1.861, "bond_order": 0.79, "charge": -0.73, "angle_from_the_leaving_atom": 95}, {"atoms": "Si3–O4", "group": "OH", "length_ang": 1.665, "bond_order": 0.73, "charge": -0.87, "hydrogen_bonds_accepted": 1, "angle_from_the_leaving_atom": 91}, {"atoms": "Si3–O5", "group": "OH", "length_ang": 1.655, "bond_order": 0.74, "charge": -0.88, "hydrogen_bonds_accepted": 0, "angle_from_the_leaving_atom": 87}, {"atoms": "Si3–O10", "group": "OH₂", "length_ang": 2.029, "bond_order": 0.34, "charge": -0.7, "hydrogen_bonds_accepted": 0, "angle_from_the_leaving_atom": 175}], "imaginary_modes_counted_as_real_per_cm": ["62i"]}, {"point": "saddle 2", "what": "Between the two ends of its descents, Si3–O6 breaks and H28 moves from O10 to O8.", "unstable_mode_per_cm": "518i", "that_mode_mostly_changes": ["O10–H28", "O8–H28"], "free_energy_at_25_C_kJ_per_mol": {"ωB97M-V": 91.0, "PBE0-D3(BJ)": 90.1, "r²SCAN-D4": 86.2, "LC-ωPBE-D3(BJ)": 92.2, "ωB97M-V in C-PCM": 91.4}, "centre": "Si3", "centre's_charge": 1.79, "centre's_neighbours": [{"atoms": "Si3–O6", "group": "OH(Si), which leaves", "length_ang": 2.136, "bond_order": 0.26, "charge": -0.85, "hydrogen_bonds_accepted": 0}, {"atoms": "Si3–C2", "group": "CH₂(C)", "length_ang": 1.861, "bond_order": 0.79, "charge": -0.73, "angle_from_the_leaving_atom": 90}, {"atoms": "Si3–O4", "group": "OH", "length_ang": 1.665, "bond_order": 0.72, "charge": -0.87, "hydrogen_bonds_accepted": 1, "angle_from_the_leaving_atom": 84}, {"atoms": "Si3–O5", "group": "OH", "length_ang": 1.655, "bond_order": 0.75, "charge": -0.88, "hydrogen_bonds_accepted": 0, "angle_from_the_leaving_atom": 81}, {"atoms": "Si3–O10", "group": "OH₂", "length_ang": 1.786, "bond_order": 0.52, "charge": -0.77, "hydrogen_bonds_accepted": 0, "angle_from_the_leaving_atom": 172}], "other_changing_bonds": [{"atoms": "O8–H28", "length_ang": 1.208, "bond_order": 0.42}, {"atoms": "O10–H28", "length_ang": 1.205, "bond_order": 0.41}]}, {"point": "the products' complex", "molecules": "SiC₂H₈O₃ + SiH₄O + H₃O⁺ + 2 H₂O", "energy_without_thermal_terms_by_ωB97M-V_kJ_per_mol": -17.4, "centre": "Si3", "centre's_charge": 1.85, "centre's_neighbours": [{"atoms": "Si3–O6", "group": "OH(Si), which leaves", "length_ang": 3.87, "bond_order": 0, "charge": -0.88, "hydrogen_bonds_accepted": 1}, {"atoms": "Si3–C2", "group": "CH₂(C)", "length_ang": 1.848, "bond_order": 0.79, "charge": -0.75}, {"atoms": "Si3–O4", "group": "OH", "length_ang": 1.645, "bond_order": 0.74, "charge": -0.88, "hydrogen_bonds_accepted": 1}, {"atoms": "Si3–O5", "group": "OH", "length_ang": 1.659, "bond_order": 0.71, "charge": -0.88, "hydrogen_bonds_accepted": 1}, {"atoms": "Si3–O8", "group": "OH", "length_ang": 1.648, "bond_order": 0.76, "charge": -0.91, "hydrogen_bonds_accepted": 0}]}], "barrier": {"range_over_the_methods_kJ_per_mol": 4.1, "that_range_as_percent_of_ωB97M-V's_barrier": 5, "by_ωB97M-V_it_runs": "from the separate reactants to saddle 2", "its_parts_by_ωB97M-V_kJ_per_mol": {"energy_in_a_vacuum": -9.2, "the_continuum": 35.2, "zero_point_energy": 5.6, "thermal_enthalpy": -4.9, "minus_T_times_entropy": 64.3}, "the_same_rise_by_the_structures'_B3LYP-D4_kJ_per_mol": 101.9}, "rates": [{"celsius": 25, "barrier_by_ωB97M-V_kJ_per_mol": 91.0, "log10_of_the_rate_per_second_with_1_mol_per_L_of_etchant": {"ωB97M-V": -3.2, "PBE0-D3(BJ)": -3.2, "r²SCAN-D4": -2.7, "LC-ωPBE-D3(BJ)": -3.4, "ωB97M-V in C-PCM": -3.2}, "log10_of_the_dilute_rate_constant_from_the_separate_reactants_by_ωB97M-V_L_per_mol_s": -3.2}, {"celsius": 80, "barrier_by_ωB97M-V_kJ_per_mol": 102.4, "log10_of_the_rate_per_second_with_1_mol_per_L_of_etchant": {"ωB97M-V": -2.3, "PBE0-D3(BJ)": -2.3, "r²SCAN-D4": -1.9, "LC-ωPBE-D3(BJ)": -2.5, "ωB97M-V in C-PCM": -2.4}}, {"celsius": 160, "barrier_by_ωB97M-V_kJ_per_mol": 118.9, "log10_of_the_rate_per_second_with_1_mol_per_L_of_etchant": {"ωB97M-V": -1.4, "PBE0-D3(BJ)": -1.4, "r²SCAN-D4": -1.1, "LC-ωPBE-D3(BJ)": -1.5, "ωB97M-V in C-PCM": -1.4}}], "net_reaction": {"about": "That bond's reaction with the neutral reagent, between separate molecules in the continuum with no explicit water, each at 1 mol/L but for water, which is pure. Against eight measured equilibria, ωB97M-V's net reactions are 28 kJ/mol (109%) too favourable for the four in which HF replaces a borate's OH, and 6 (47%) off on average for the rest.", "smiles": "CC[Si](O)(O)O[SiH3] + O >> CC[Si](O)(O)O + O[SiH3]", "free_energy_at_25_C_kJ_per_mol": {"ωB97M-V": 6.6, "PBE0-D3(BJ)": 7.0, "r²SCAN-D4": 5.7, "LC-ωPBE-D3(BJ)": 8.8, "CCSD(T)": 8.4, "ωB97M-V in C-PCM": 7.5}, "energy_without_thermal_terms_by_ωB97M-V_kJ_per_mol": 20.6}, "other_saddles_or_held_points": {"about": "These are the structures' own B3LYP-D4 energies, with no thermal terms, above the reactants' complex. None is on the paths above.", "list": [{"between": ["the reactants' complex", "an adduct"], "is_a_saddle": true, "energy_kJ_per_mol": 82.9, "changing_bonds_ang": ["Si–O 2.25", "O–H 1.10", "O–H 1.34"]}, {"between": ["the products' complex", "an adduct"], "is_a_saddle": true, "energy_kJ_per_mol": 100.9, "changing_bonds_ang": ["Si–O 1.82", "O–H 1.37", "O–H 1.09"]}, {"between": ["the reactants' complex", "the products' complex"], "is_a_saddle": true, "energy_kJ_per_mol": 102.0, "changing_bonds_ang": ["Si–O 1.83", "Si–O 2.03", "O–H 1.78", "O–H 1.31", "O–H 1.13"]}]}, "starts_in_the_search": 8592, "series": ["Si(OH)₂R–OSiH₃, in which what changes is the group R on the centre", "Si(C₂H₅)(OH)₂–OSiH₃ with each etchant"], "structures_ang": {"the separate cluster": ["C 0.124 -1.518 -1.472", "C 1.119 -0.383 -1.182", "Si 0.474 0.916 -0.036", "O -0.852 1.711 -0.622", "O 1.714 1.959 0.257", "O -0.049 0.277 1.375", "Si -1.311 -0.297 2.260", "H -0.164 -2.048 -0.550", "H -0.801 -1.138 -1.935", "H 0.556 -2.263 -2.159", "H 2.049 -0.786 -0.744", "H 1.422 0.115 -2.121", "H -0.787 2.138 -1.489", "H 1.558 2.733 0.820", "H -1.802 0.764 3.173", "H -0.834 -1.451 3.057", "H -2.413 -0.728 1.367"], "the reactants' complex": ["C -2.548 1.350 -1.362", "C -1.708 0.317 -2.131", "Si -0.314 -0.418 -1.169", "O -0.872 -1.282 0.148", "O 0.730 0.671 -0.520", "O 0.577 -1.398 -2.117", "Si 1.851 -2.435 -2.250", "O 0.529 -1.242 2.358", "O 2.644 -0.367 1.205", "O -0.180 2.504 1.262", "O -0.400 0.850 3.451", "H -3.380 1.724 -1.979", "H -2.982 0.919 -0.445", "H -1.941 2.220 -1.064", "H -2.344 -0.518 -2.477", "H -1.281 0.766 -3.045", "H -1.558 -1.957 0.026", "H 0.386 1.368 0.096", "H 1.688 -3.559 -1.296", "H 3.117 -1.720 -1.957", "H 1.874 -2.952 -3.637", "H 3.218 -1.032 0.792", "H 1.443 -0.970 1.973", "H -0.064 -1.346 1.547", "H 2.139 0.046 0.467", "H 0.140 1.189 4.182", "H 0.423 3.257 1.374", "H -1.022 2.896 0.977", "H -0.331 1.525 2.730", "H 0.166 -0.407 2.861"], "saddle 1": ["C -1.433 0.098 1.909", "C -1.192 -0.578 0.549", "Si 0.535 -0.344 -0.102", "O 0.843 -0.652 -1.710", "O 1.804 -0.011 0.908", "O 0.380 1.435 -0.415", "Si 1.381 2.667 0.173", "O 0.899 -2.359 0.197", "O 0.078 -3.286 2.522", "O -1.451 2.089 -1.874", "O -0.605 0.507 -3.782", "H -1.230 1.179 1.866", "H -0.785 -0.325 2.693", "H -2.477 -0.031 2.237", "H -1.446 -1.647 0.603", "H -1.869 -0.143 -0.207", "H 0.945 -1.585 -1.953", "H 2.268 -0.740 1.342", "H 1.297 2.744 1.644", "H 2.769 2.467 -0.286", "H 0.816 3.895 -0.432", "H -0.488 1.770 -1.087", "H 0.611 -2.726 1.090", "H 1.803 -2.683 0.047", "H 0.792 -3.651 3.069", "H -0.291 -2.560 3.051", "H -1.249 1.564 -2.710", "H -1.406 3.029 -2.113", "H -0.056 0.023 -3.120", "H -1.243 -0.145 -4.110"], "intermediate 1": ["C -0.797 2.245 -0.062", "C 0.133 1.219 -0.733", "Si 0.500 -0.261 0.333", "O 1.121 -1.639 -0.365", "O 0.318 -0.209 1.978", "O -1.199 -0.947 0.250", "Si -2.211 -1.364 1.547", "O 0.033 -2.791 -2.652", "O 2.732 2.915 1.034", "O 2.420 0.359 0.547", "O -2.113 -1.381 -1.987", "H -0.348 2.661 0.854", "H -1.013 3.086 -0.739", "H -1.760 1.793 0.223", "H -0.342 0.834 -1.652", "H 1.067 1.703 -1.056", "H 2.075 -1.638 -0.532", "H 1.050 0.108 2.525", "H -2.556 -0.164 2.331", "H -1.567 -2.399 2.377", "H -3.418 -1.911 0.888", "H -1.615 -1.105 -0.751", "H -0.072 -3.750 -2.551", "H 0.475 -2.487 -1.826", "H 3.215 3.099 1.856", "H 1.863 3.330 1.160", "H 2.995 -0.138 1.155", "H 2.557 1.338 0.757", "H -2.160 -0.569 -2.517", "H -1.385 -1.938 -2.391"], "saddle 2": ["C 0.805 -0.339 -2.044", "C 1.525 -0.122 -0.702", "Si 0.424 -0.393 0.775", "O -1.223 -0.223 0.607", "O 1.102 -0.356 2.285", "O 0.398 1.715 1.120", "Si 0.779 2.493 2.558", "O -1.316 -3.392 -0.672", "O 0.004 3.165 -1.014", "O 0.270 -2.169 0.675", "O -2.733 -1.343 -1.409", "H 0.365 -1.346 -2.111", "H -0.013 0.385 -2.185", "H 1.501 -0.225 -2.890", "H 2.355 -0.846 -0.606", "H 1.984 0.876 -0.669", "H -1.555 0.673 0.770", "H 1.109 -1.187 2.782", "H -0.091 1.990 3.640", "H 2.205 2.308 2.898", "H 0.510 3.933 2.324", "H -1.945 -2.688 -1.043", "H -1.848 -3.986 -0.116", "H 0.240 2.281 0.298", "H -0.929 3.413 -1.122", "H 0.215 2.643 -1.806", "H 1.102 -2.669 0.678", "H -0.530 -2.786 0.017", "H -2.229 -0.800 -0.758", "H -2.479 -1.004 -2.281"], "the products' complex": ["C 3.144 1.504 1.278", "C 2.342 0.374 0.610", "Si 0.734 -0.019 1.431", "O -0.001 -1.192 0.542", "O -0.328 1.254 1.462", "O -0.389 -1.137 -2.100", "Si 0.652 -0.646 -3.303", "O 0.893 -0.448 3.015", "O -2.640 -1.871 0.860", "O -2.755 -0.408 -1.329", "O -2.209 1.875 -0.419", "H 2.572 2.446 1.303", "H 4.082 1.702 0.734", "H 3.410 1.251 2.317", "H 2.122 0.629 -0.442", "H 2.938 -0.555 0.576", "H -0.917 -1.484 0.770", "H -0.159 1.991 2.070", "H 1.837 -1.537 -3.347", "H 1.099 0.750 -3.076", "H -0.116 -0.739 -4.563", "H -0.084 -1.184 -1.153", "H -2.581 0.560 -0.962", "H 1.564 -1.105 3.256", "H -2.880 -2.810 0.802", "H -3.115 -1.527 1.635", "H -1.883 -0.688 -1.766", "H -2.834 -0.996 -0.514", "H -2.958 2.307 0.023", "H -1.540 1.701 0.291"]}, "run_times": ["search by a learned potential (OrbMol-v2) plus a model of solvation (30 atoms): 1,062 s on 32 vCPUs (AMD EPYC).", "convergence of saddles, with the descents to their ends, by B3LYP-D4 in C-PCM water, in PySCF, 5 runs (30 atoms): 455 to 861 s each on 8 vCPUs (AMD EPYC).", "relaxation of the lowest candidates by B3LYP-D4 in C-PCM water, in PySCF, 3 runs (30 atoms): 440 to 502 s each on 8 vCPUs (AMD EPYC).", "vibrations by B3LYP-D4 in C-PCM water, in PySCF, 6 runs (17 to 30 atoms): 206 to 1,167 s each on 16 vCPUs (AMD EPYC, Intel Xeon).", "def2-TZVPD single points in PySCF, in four functionals in SMD water, and in ωB97M-V also in C-PCM and a vacuum, 13 runs (3 to 30 atoms): 18 to 1,244 s each on 4 vCPUs (AMD EPYC, Intel Xeon).", "search by a learned potential (OrbMol-v2) plus a model of solvation, 3 runs (13 to 17 atoms): 41 to 310 s each on 16 vCPUs (AMD EPYC, Intel Xeon).", "relaxation of the lowest candidates by B3LYP-D4 in C-PCM water, in PySCF, 5 runs (3 to 17 atoms): 17 to 283 s each on 4 vCPUs (AMD EPYC, Intel Xeon).", "vibrations by B3LYP-D4 in C-PCM water, in PySCF, 4 runs (3 to 14 atoms): 7 to 246 s each on 4 vCPUs (AMD EPYC, Intel Xeon).", "search by a learned potential (OrbMol-v2) plus a model of solvation, 2 runs (3 to 6 atoms): 10 to 18 s each on 4 vCPUs (AMD EPYC)."]}